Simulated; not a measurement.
{"formula": "Mn3GaC2", "space_group": "P6_3/mmc", "property": "magnetic ground state among collinear orders", "method": {"name": "r²SCAN", "program": "dft", "known_error": "On metals of V to Ni other than oxides and halides in our tests, it told rightly whether a magnet has a net moment or is an antiferromagnet in 82 of 96, made strong magnets' net moments 14% too large on average, and gave moments to 13 of 22 that have no magnetic order. Its competing phases and elements may have used any of our builds. Put on one zero, their energies agreed within 0.13 meV per atom in nine of ten, but about one magnetic run in fifty ended in another state."}, "notes": ["The moments are spins alone, and a site's is that within a sphere whose radius is about 0.4 of its atom's shortest bond.", "A label such as Mn1 counts that element's sites, in the structure's order.", "Plain r²SCAN's moments in the antiferromagnetic metals that we tested were about right where the measured ones are large, but 1 to 2 μB too high where those are about 2 μB or less. Plain r²SCAN also gives moments, small or large, to many metals that have no magnetic order."], "caution": "Some of these results are doubtful; see the notes after them.", "structure": {"cell": {"a": 2.925, "c": 16.991}, "sites": [["Mn", "2a", 0, 0, 0], ["Mn", "4f", "1/3", "2/3", 0.1279], ["Ga", "2b", 0, 0, 0.25], ["C", "4f", "1/3", "2/3", 0.5726]], "relaxed_in": "r²SCAN", "starting_structure": "a calculated one from the Open Quantum Materials Database"}, "values": {"magnetic_order": "antiferromagnetic", "kind_of_order_is_decided_in_this_method": true, "net_moment_μB_per_formula_unit": 0.0, "site_moments_μB": {"Mn1": [2.47, -2.47], "Mn2": [2.04, -2.04], "C": [0.05, -0.05]}, "list_of_orders": [{"order": "spins opposed in half of the Mn1–Mn2 pairs at 2.80 Å and all of the Mn2–Mn2 pairs at 4.10 Å", "energy_meV_per_magnetic_atom": -16.5}, {"order": "the ground state's order (spins opposed in all of the Mn1–Mn2 pairs at 2.80 Å and all of the Mn2–Mn2 pairs at 4.10 Å)", "energy_meV_per_magnetic_atom": -15.9}, {"order": "spins opposed in none of the Mn1–Mn2 pairs at 2.80 Å and all of the Mn2–Mn2 pairs at 4.10 Å", "energy_meV_per_magnetic_atom": -12.9}, {"order": "parallel spins", "energy_meV_per_magnetic_atom": 0}]}, "ground_state": {"method": "r²SCAN", "program": "dft", "energy_above_hull_meV_per_atom": 47}, "notes_on_the_results": {"notes": ["By their coarse meshes of k-points, the list's energies can be several meV off.", "Spins are opposed in all of the Mn1–Mn2 pairs at 2.75 Å and in none of the Mn1–Mn1 pairs at 2.92 Å. The spins form alternating (001) layers, 2.2 to 4.2 Å apart.", "This is the lowest state found from 22 collinear starts. The list's distances and energies, per Mn, are from rougher runs with fewer k-points, on the structure relaxed from parallel spins. With the two compared states relaxed and with the full k-points, this state lies 32 meV per Mn below parallel spins. The order that is lowest in the list ends 8.2 meV per Mn above this one. The list leaves out further states, from +4.4 up.", "This order ends lower than in the list, after a relaxation that shifts atoms by up to 0.04 Å."]}}